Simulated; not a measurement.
{"formula": "La2MgAs2", "space_group": "P4/mbm", "property": "orbital make-up of the electronic states", "method": {"name": "r²SCAN+rVV10, with Löwdin's projections of the states", "program": "our DFT code", "known_error": "In our tests on 61 crystals, our DFT code and VASP agreed within 0.05 eV on a centre and 1 point on a share nine times in ten, but another choice of orbitals often changes a share by 10 to 60% of itself, and typically moves a centre by 0.1 eV, or by 0.3 for an early metal's d and 0.7 for a metal's p."}, "notes": ["Our DFT code projects the states on free atoms' orbitals, made orthogonal by Löwdin's method, and our own script averages over energy, so counts and shares are approximate.", "A shell's centre is the mean energy of the middle 80% of its filled states, over all its element's atoms, and its marks are the means around their 10% and 90% points. Its count includes its share of the bonds, so a formally empty shell has one too.", "Energies are from the Fermi level, and states are counted down to −12 eV, or −17 for La 5d, As 4s and As 4p. A shell may have gaps between its marks, so its centre is a mean and needn't be a level. Weight in a distant band can pull a mark far out, and the centre too.", "Densities of states are of both spins, and are converged to about 5%, except beside narrow peaks and in dips. Those at the Fermi level are averaged over about 0.1 eV, so beside a steep edge they take in its tail.", "The rest of the states lies in shells that aren't named, such as most elements' outer s, or in no orbital, as between the atoms. Most metals' empty p shells aren't projected on, so their neighbours' counts and shares take in part of that weight.", "The d shell of La is wide enough to take in part of the neighbours' states, so its weight in the filled states and at the Fermi level can be too high.", "The f shell of La is empty in the free atom, so its count is mixed in from other states, and its weight in the filled states and at the Fermi level depends much on the projection."], "values": {"filled_shells": {"La 5d": {"electrons_per_atom": 2.2, "centre_eV": null, "lower_mark_eV": null, "upper_mark_eV": -0.5}, "La 4f": {"electrons_per_atom": 0.2, "centre_eV": -1.92, "lower_mark_eV": -4.8, "upper_mark_eV": -0.5}, "As 4s": {"electrons_per_atom": 1.5, "centre_eV": -10.58, "lower_mark_eV": -11.0, "upper_mark_eV": -9.7}, "As 4p": {"electrons_per_atom": 3.9, "centre_eV": -2.67, "lower_mark_eV": -4.1, "upper_mark_eV": -1.4}}, "states_at_the_fermi_level_per_eV_per_atom": 0.12, "mean_states_per_eV_per_atom_in_ranges_from_the_fermi_level": {"−1.5 to 0 eV": 0.38, "−0.3 to 0 eV": 0.17, "0 to 0.3 eV": 0.15, "0 to 1.5 eV": 0.55}, "shares_at_the_fermi_level_percent": {"La 5d": 56, "As 4p": 18, "La 4f": 9, "the rest": 17}, "states_at_the_fermi_level_per_eV_per_atom_of_its_element": {"La 5d": 0.17, "La 4f": 0.027, "As 4s": 0.001, "As 4p": 0.054}}, "structure": {"cell": {"a": 7.916, "c": 4.12}, "sites": [["La", "4g", 0.1514, 0.6514, 0], ["Mg", "2b", 0, 0, 0.5], ["As", "4h", 0.341, 0.841, 0.5]], "relaxed_in": "r²SCAN+rVV10", "starting_structure": "a calculated one from the Alexandria database"}, "ground_state": {"method": "r²SCAN+rVV10", "program": "our DFT code", "energy_above_hull_meV_per_atom": 126, "magnetic_order": "none"}, "notes_on_the_results": {"notes": ["Part of La 5d lies far down, among the s bands, which pull its lower mark down to −8.0 eV, and can pull its centre too, which comes out at −2.59 eV, so neither is given as a value.", "Within 1.5 eV of the Fermi level the density of states, per eV and atom and averaged over about 0.1 eV, is highest (1.51) at the upper end of that range. Within 1.5 eV of the Fermi level it is lowest (0.049) at −1.20 eV."]}, "run_times": {"this_property": ["Our DFT code, r²SCAN+rVV10 single point with density of states (10 atoms, 225 k-points, 1,296-point k-mesh for the density of states): 40 s on 16 vCPUs (Intel Xeon)."]}}